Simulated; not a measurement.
{"step": "RhH(PF3)4* → RhH(PF3)3* + PF3*", "covered_by": "H*, 12 in the cell, or 7.6 a nm²", "face": "Rh(111)", "about": "Part of a network of reactions for the thermal atomic layer deposition of Rh on itself. The slab was cut from the crystal at rev-vdW-DF2's lattice (a = 3.811 Å), and is 6.6 Å thick, with its lowest 50% of atoms held. In rev-vdW-DF2's tests of this slab with Cl, CO and an adatom, a finer k-mesh than the energies' moved an energy of adsorption by up to 0.01 eV (0.6%), a wider cell (where the site was the same) by 0.04 eV (2.1%), and more held layers by 0.06 eV (3.0%), where the percentages are of those energies' mean size. The clean slab has no moment in rev-vdW-DF2, but r²SCAN+rVV10 has a magnetic state that is 3 meV an atom lower, which isn't used.", "method": "Plane-wave PAW DFT in our DFT code. rev-vdW-DF2 made the structures and vibrations, from starts that learned potentials proposed, and r²SCAN+rVV10, optB88-vdW and RPBE are single points on those structures. optB88-vdW is close kin to rev-vdW-DF2, so their agreement shows little. RPBE has no dispersion, so it binds large fragments too weakly, to the slab and to each other. A star marks what is adsorbed. Energies are electronic, with no zero-point energy unless they say so. PET-MAD ran with D3 dispersion. The slab is Rh100, with its lowest 50 atoms held, in a cell of 1.57 nm² by 25 Å, with a dipole correction. Its k-mesh is 2×2 shifted for structures and 3×3 for energies, which are extrapolated from a Gaussian smearing of 0.2 eV. Each energy had a search for lower electronic states. rev-vdW-DF2's also tested for a magnet, and the other methods have spin only where it found one. In a bond or a structure the slab's atoms are marked (s) and the layer's (l), and z is from the slab's highest atom under the layer alone. Atoms count as bonded within 1.22 times the sum of their covalent radii plus 0.1 Å, and hollows of different stacking aren't told apart. Wavenumbers are with the slab held still, so by the reduced mass the stretch of a bond to one of its atoms is too low, by up to about half where that atom is much the lighter. The layer is held still too, so the stretch of a heavy atom's bond to one of its light atoms can be several times too low. The layer's copies are spectators, and whatever the equation names is added to them. Every structure has that same count, which stay whole on the slab but are arranged anew, and its energy is taken against the layer alone, as its own search arranged it, which needn't be the lowest way. What is added can squeeze the spectators into the rest of a small cell, which can cost more than on a wide face at this coverage. Only a metal atom that is added, bare or in a complex, may bond to spectators, and not if one of its ligands is their like. Any other bond to one counts as another species, and so as another step. Whether such a layer would form, or last at a process's temperature, isn't tested here. Each reactant and product is at its lowest found, in a cell of its own with the whole layer. But RhH(PF3)4* was sought by landing the free molecule, so a lower form may lie behind a barrier. A path may pass through such a form, and the values still count from the given one.", "the_layer_alone_in_rev-vdW-DF2": {"copies_by_their_bonds": {"H to 3 Rh": 12}}, "search": "The learned potential PET-MAD began 18 scans and 40 guesses with the bonds half made, tried tops in 80 further arrangements of the spectators, and refined the lowest. DFT tried 3 of its lowest paths, and a lower one may exist. Moves between sites, of the spectators too, are taken to be faster than the step.", "known_errors": ["Against 15 barriers of small molecules on Ru, Rh, Ir and NiAl, derived from measurements (three are those of functionals that match molecular beams, one of them RPBE), the mean absolute error was 0.41 eV (46% of the mean size) in rev-vdW-DF2, 0.50 (55%) in r²SCAN+rVV10, 0.35 (39%) in optB88-vdW and 0.16 (18%) in RPBE. On average rev-vdW-DF2 put the 7 from the gas 0.56 eV (77%) too low, the 5 splittings on the surface 0.29 eV (31%) too low and the 3 recombinations 0.28 eV (22%) too high. In rev-vdW-DF2, 29 differences between them of over 0.2 eV (0.87 on average) were 58% off, and 86% had the right sign. So rev-vdW-DF2 missed our pass mark (0.2 eV and 25%, with differences under 50% off and 85% right in sign). RPBE met it. Trends between faces are barely tested. No measured case had a halogen, a precursor or a large ligand, or was on Mo or a silicide.", "In all 26 whole reactions that were checked against tabulated enthalpies (of metal halides, carbonyls and RuO₄), all four methods put the way from the gaseous precursor to the film too far uphill, by a mean 1.6 to 1.9 eV a molecule (47% to 57% of the mean size). Their spread doesn't show this error, and how it's shared among the steps is unknown.", "That check is of clean faces. Among spectators only two values were checked, water's binding among O on Ru and CO's barrier to burning among O on Rh (with 0.44 of a layer, against the measured 0.5), and the mean absolute error was 0.18 eV (20% of the mean size) in rev-vdW-DF2, 0.33 (37%) in r²SCAN+rVV10, 0.18 (21%) in optB88-vdW and 0.27 (30%) in RPBE. These are too few for a pass.", "A lower arrangement may exist. A fragment that is no step's reactant has seldom had such a start.", "Of 161 random states and tops on covered faces, a search twice as long from another seed found one lower by over 0.1 eV for 29 (18%), by 1.12 eV at most, and only a higher one for 25. It found one for 1 of the 2 that had none.", "In 14 random cases with no spin in the narrower cells, VASP's r²SCAN+rVV10 gave the saddles' heights over their two ends within 0.008 eV of this program's on average (1.0% of their mean size), and 0.04 eV at worst."], "outcome": "The top is a saddle that was converged on DFT's forces, with a negative curvature along its mode. DFT relaxations from its two sides gave the structures before and after it. Those could stop at 0.05 eV/Å, so either may be a shelf and no true minimum.", "top_above_the_reactants_eV": {"covered": {"rev-vdW-DF2": 0.0, "r²SCAN+rVV10": 0.01, "optB88-vdW": 0.0, "RPBE": 0.0, "range": "0.01 eV, of values near zero (0.01 eV without RPBE)"}}, "top_above_the_free_molecule_eV": {"covered": {"rev-vdW-DF2": -1.49, "r²SCAN+rVV10": -2.5, "optB88-vdW": -1.55, "RPBE": 1.19, "range": "3.69 eV, 219% of their mean size (1.01 eV without RPBE)", "signs": "differ, but only by RPBE's"}, "clean": {"rev-vdW-DF2": -1.23, "r²SCAN+rVV10": -2.22, "optB88-vdW": -1.31, "RPBE": 1.43}}, "rise_of_the_top_from_the_clean_face_eV": {"rev-vdW-DF2": -0.26, "r²SCAN+rVV10": -0.29, "optB88-vdW": -0.23, "RPBE": -0.25, "range": "0.06 eV, 23% of their mean size (0.06 eV without RPBE)", "signs": "agree"}, "entrance": "PET-MAD pressed the molecule through the layer onto the slab and lifted it off in several ways, and DFT relaxed only the highest point of the lowest one or two, with the height of its centre held and springs that keep its bonds from stretching far, which can raise it. A point whose layer then moved by over 0.8 Å is passed over, so the easiest way in may be lower. It lay 3.5 Å from the slab, and at -0.27 eV against the free molecule in rev-vdW-DF2. So no clear barrier over the gas was seen, but the potential may hide one further in.", "rates": {"about": "By transition-state theory, at kT/h over the highest in free energy of the top and the two sides, with no tunnelling, diffusion or count of equivalent paths. Where two fragments meet, a constant is per site, and is to be multiplied by both coverages. The adsorbate's atoms vibrate harmonically on a rigid slab, with imaginary modes and those under 50 cm⁻¹ raised to that, which understates the entropy of what is loosely bound. They leave out the layer's own vibrations and the entropy of its arrangements. The products apart have no energy here, so no rise to them is counted.", "°C": [200, 300, 400], "forward": {"rev-vdW-DF2_zero_point_change_to_the_top_eV": 0.0, "rev-vdW-DF2_prefactor_over_the_top_at_300_°C_per_s": "2.1e+12", "log10_rate_constant_per_s": {"rev-vdW-DF2": [12.3, 12.3, 12.3], "r²SCAN+rVV10": [12.2, 12.2, 12.3], "optB88-vdW": [12.4, 12.4, 12.4], "RPBE": [12.4, 12.4, 12.4], "range": [0.2, 0.2, 0.1], "range_without_RPBE": [0.2, 0.2, 0.1]}}, "from_the_gas": {"about": "Of an ideal gas that is trapped at every collision, and then either leaves or takes this step, on 15 sites a nm². It assumes a free way to where the path begins, which may be a ready hole in the layer, so the real chance may be orders of magnitude lower.", "collisions_per_site_and_s_at_10_Pa": [3800.0, 3400.0, 3200.0], "log10_chance_per_collision_if_the_way_in_is_free": {"rev-vdW-DF2": [0.0, 0.0, 0.0], "r²SCAN+rVV10": [0.0, 0.0, 0.0], "optB88-vdW": [0.0, 0.0, 0.0], "RPBE": [-20.7, -18.3, -16.6], "range": [20.7, 18.3, 16.6], "range_without_RPBE": [0.0, 0.0, 0.0]}}}, "in_rev-vdW-DF2": {"apart": {"RhH(PF3)4*": "Rh to 3 Rh; P to 1 Rh (×3); H to 3 Rh"}, "along_the_path": {"before": {"eV_against_the_top_on_the_structures_mesh": -0.01, "parting_Rh1–P7_Å": 2.48, "bonded": "Rh to 3 Rh; P to 1 Rh (×3); H to 3 Rh"}, "top": {"eV_against_the_top_on_the_structures_mesh": 0.0, "parting_Rh1–P7_Å": 2.66, "bonded": "Rh to 3 Rh; P to 1 Rh (×3); F to 1 Rh; H to 3 Rh"}, "after": {"eV_against_the_top_on_the_structures_mesh": -0.57, "parting_Rh1–P7_Å": 3.61, "bonded": "Rh to 3 Rh; P to 2 Rh; P to 1 Rh (×2); F to 1 Rh; H to 3 Rh"}}, "at_the_top": {"bonds_to_the_slab_Å": {"Rh1–Rh(s)": [2.87, 2.88, 2.92], "P7–Rh(s)": [2.22], "P11–Rh(s)": [2.28], "P15–Rh(s)": [2.28], "F17–Rh(s)": [2.35], "H18–Rh(s)": [1.78, 1.79, 1.79]}, "own_bonds_Å": {"Rh1–P3": 2.21, "F2–P3": 1.57, "P3–F4": 1.57, "P3–F5": 1.57, "Rh1–P7": 2.66, "F6–P7": 1.62, "P7–F8": 1.59, "P7–F9": 1.59, "Rh1–P11": 2.4, "F10–P11": 1.66, "P11–F12": 1.59, "P11–F13": 1.6, "Rh1–P15": 2.35, "F14–P15": 1.59, "P15–F16": 1.6, "P15–F17": 1.69, "Rh1–H18": 1.81}, "bader_charge_e": -0.4, "bader_charges_e": {"Rh1": -0.03, "F2": -0.78, "P3": 2.46, "F4": -0.78, "F5": -0.78, "F6": -0.8, "P7": 2.32, "F8": -0.79, "F9": -0.79, "F10": -0.79, "P11": 2.27, "F12": -0.79, "F13": -0.79, "F14": -0.79, "P15": 2.22, "F16": -0.79, "F17": -0.77}, "work_function_eV": {"the_layer_alone": 5.48, "with_it": 5.86}, "wavenumbers_cm-1": "54i 19 35 39 43 48 64 84 86 91 95 102 107 141 142 152 159 166 169 180 182 197 199 206 226 235 250 287 305 318 357 360 387 395 401 485 489 493 504 533 600 696 744 752 765 793 803 807 843 851 853 1133 1156 1236", "to_the_nearest_spectators_Å": ["F10–H(l) 2.92", "F6–H(l) 3.02", "F14–H(l) 3.19"], "structure_Å": "Rh1 0.00 0.00 2.57; F2 -1.03 -0.84 5.57; P3 0.06 -0.03 4.78; F4 -0.04 1.32 5.58; F5 1.33 -0.62 5.49; F6 3.72 2.07 2.43; P7 2.33 1.27 2.31; F8 1.63 2.25 3.35; F9 2.87 0.08 3.22; F10 -3.36 2.25 2.29; P11 -2.00 1.31 2.41; F12 -2.78 0.38 3.44; F13 -1.33 2.45 3.31; F14 -1.72 -2.24 3.22; P15 -0.38 -2.32 2.37; F16 0.75 -2.72 3.43; F17 -0.70 -3.96 2.17; H18 0.05 0.05 0.76; Rh(s) 1.53 0.91 0.26; Rh(s) 0.01 -1.66 0.22; Rh(s) -1.43 0.91 0.24; Rh(s) -1.33 -3.88 -0.10; H(l) -2.68 4.75 0.95; H(l) 5.45 0.06 0.98; H(l) -4.00 -2.32 0.98"}}, "notes": ["RhH(PF3)4* is bound differently on the clean face (Rh to 3 Rh; P to 1 Rh (×3); H to 3 Rh), so the two faces' values are of unlike states.", "The clean face's top is no saddle.", "The two faces' tops are bound in unlike ways, so their difference includes a change of path.", "In RPBE the reactant lies above the free molecule at this structure, so barriers and rates from that state mean little there."], "run_times": ["a search for a fragment's layers with the learned potential PET-MAD (137 atoms): 1,607 s on 16 vCPUs (AMD EPYC).", "anneals by molecular dynamics, and relaxations with a learned potential, and not DFT (112 atoms): 58 s on one shared H100.", "relaxations with a learned potential, and not DFT (112 atoms): 1 s on one shared H100.", "rev-vdW-DF2 relaxation of a slab in our DFT code, 4 runs (112 atoms): 64 to 84 s each on 16 vCPUs (AMD EPYC).", "rev-vdW-DF2 single point on a slab in our DFT code, with a search for lower electronic states, 4 runs (112 to 130 atoms): 107 to 1,832 s each on 16 vCPUs (AMD EPYC, Intel Xeon).", "a search for a fragment's poses with the learned potential PET-MAD (118 atoms): 1,886 s on 16 vCPUs (AMD EPYC).", "a search for a step's saddles with the learned potential PET-MAD, 2 runs (118 to 130 atoms): 1,878 to 2,900 s each on 16 vCPUs (AMD EPYC).", "a search for a fragment's poses among spectators with the learned potential PET-MAD (130 atoms): 1,847 s on 16 vCPUs (Intel Xeon).", "rev-vdW-DF2 search for a saddle and its ends in our DFT code, with the learned potential PET-MAD choosing the steps (130 atoms): 3,506 s on 16 vCPUs (Intel Xeon).", "r²SCAN+rVV10 single point on a slab in our DFT code, with a search for lower electronic states, 2 runs (112 to 130 atoms): 279 to 479 s each on 16 vCPUs (AMD EPYC, Intel Xeon).", "optB88-vdW single point on a slab in our DFT code, with a search for lower electronic states, 2 runs (112 to 130 atoms): 93 to 133 s each on 16 vCPUs (AMD EPYC).", "RPBE single point on a slab in our DFT code, with a search for lower electronic states, 2 runs (112 to 130 atoms): 67 to 186 s each on 16 vCPUs (AMD EPYC, Intel Xeon).", "rev-vdW-DF2 force constants of an adsorbate by finite differences in our DFT code, 3 runs (130 atoms): 1,707 to 4,248 s each on 16 vCPUs (Intel Xeon)."]}